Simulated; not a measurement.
{"formula": "BaCaTe2", "space_group": "R-3m", "property": "electronic permittivity and Born charges", "method": {"name": "HSE06 perturbation theory, with the ions held, on the structure from r²SCAN+rVV10", "program": "dft", "known_error": "In our tests of HSE06 on 19 crystals without moments, the electronic permittivity was typically 2% from the measured one, and at worst 35% too low."}, "notes": ["The indices and the reflectance, at normal incidence, hold well below the gap and above the vibrations, and the polarisability is by Clausius and Mossotti's relation. A single permittivity is a mean over directions, and the single index and the reflectance follow from the mean electronic permittivity. The principal indices are listed lowest first, and the birefringence is their spread.", "Tensors have x along a and y in the plane of a and b, and a Born tensor is that of the atom at its site's listed position, with a row for each direction of the field.", "The structure's stability wasn't tested in HSE06.", "The values leave out spin–orbit coupling.", "The remaining notes are on the crystal's structure and ground state.", "The gap in r²SCAN+rVV10 is typically 20 to 30% too narrow, by our tests.", "With spin–orbit coupling a gap in r²SCAN+rVV10 is usually too narrow, so it needn't be nearer the real one than the gap without."], "values": {"electronic_permittivity": 5.62, "refractive_index": 2.37, "principal_refractive_indices": [2.364, 2.364, 2.384], "birefringence": 0.021, "reflectance_below_the_gap": 0.165, "electronic_polarisability_Å3_per_formula_unit": 21.6, "electronic_permittivity_tensor": [[5.59, 0, 0], [0, 5.59, 0], [0, 0, 5.68]], "born_charges_e": [{"site": "Ba", "mean": 2.55, "tensor": [[2.45, 0, 0], [0, 2.45, 0], [0, 0, 2.75]]}, {"site": "Ca", "mean": 2.34, "tensor": [[2.43, 0, 0], [0, 2.43, 0], [0, 0, 2.17]]}, {"site": "Te", "mean": -2.45, "tensor": [[-2.44, 0, 0], [0, -2.44, 0], [0, 0, -2.46]]}]}, "structure": {"cell": {"a": 4.718, "c": 23.214}, "sites": [["Ba", "3a", 0, 0, 0], ["Ca", "3b", 0, 0, 0.5], ["Te", "6c", 0, 0, 0.2415]], "relaxed_in": "r²SCAN+rVV10", "starting_structure": "a calculated one from the Alexandria database"}, "ground_state": {"method": "r²SCAN+rVV10", "program": "dft", "energy_above_hull_meV_per_atom": 25, "magnetic_order": "none"}, "run_times": {"this_property": ["HSE06 single point (4 atoms, 32 k-points): 3 s on 16 vCPUs (AMD EPYC).", "HSE06 DFPT permittivity and Born charges with their ground state (4 atoms, 32 k-points, 256-point k-mesh for the field's response in a reduced basis, 864-point k-mesh for the sum of the electric susceptibility, 3×3×3 k-mesh for the exact exchange in that response): 5.0 min on 32 vCPUs (Intel Xeon).", "Together these used 2.7 vCPU-hours."]}}